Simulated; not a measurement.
{"formula": "NiCo3Cr8S16", "space_group": "Pmm2", "property": "magnetic ground state among collinear orders", "method": {"name": "r²SCAN", "program": "dft", "known_error": "On insulators without a U in our tests, it told rightly whether a magnet has a net moment or is an antiferromagnet in 124 of 135, missed measured ordered moments by 0.4 μB on average, and gave an order to 9 of 22 that really have none. Its competing phases and elements may have used any of our builds. Put on one zero, their energies agreed within 0.13 meV per atom in nine of ten, but about one magnetic run in fifty ended in another state."}, "notes": ["The moments are spins alone, and a site's is that within a sphere whose radius is about 0.4 of its atom's shortest bond.", "A label such as Co3 counts that element's sites, in the structure's order.", "r²SCAN's large moments can open a gap in a chalcogenide or pnictide of Fe, Co or Ni that is really a metal, as FeSe is, though a real gap may also be over twice as wide."], "caution": "Some of these results are doubtful; see the notes after them.", "structure": {"cell": {"a": 6.982, "b": 7.053, "c": 9.835}, "sites": [["Ni", "1a", 0, 0, 0], ["Co", "1b", 0, 0.5, 0.2574], ["Co", "1c", 0.5, 0, 0.7578], ["Co", "1d", 0.5, 0.5, 0.5054], ["Cr", "2e", 0.2493, 0, 0.3808], ["Cr", "2f", 0.2496, 0.5, 0.8819], ["Cr", "2g", 0, 0.2496, 0.6325], ["Cr", "2h", 0.5, 0.2493, 0.1306], ["S", "2e", 0.2332, 0, 0.625], ["S", "2e", 0.2639, 0, 0.1375], ["S", "2f", 0.233, 0.5, 0.6387], ["S", "2f", 0.2673, 0.5, 0.1251], ["S", "2g", 0, 0.2336, 0.3897], ["S", "2g", 0, 0.271, 0.879], ["S", "2h", 0.5, 0.2326, 0.374], ["S", "2h", 0.5, 0.2665, 0.8883]], "relaxed_in": "r²SCAN", "starting_structure": "a calculated one from the Materials Project"}, "values": {"magnetic_order": "ferrimagnetic", "kind_of_order_is_decided_in_this_method": true, "net_moment_μB_per_formula_unit": 13.0, "magnetisation_T": 0.31, "site_moments_μB": {"Ni": -1.33, "Co3": -2.29, "Co2": -2.28, "Co1": -2.29, "Cr3": 2.68, "Cr1": 2.68, "Cr4": 2.68, "Cr2": 2.67, "S5": -0.11, "S1": -0.1, "S6": -0.1, "S2": -0.13, "S7": -0.11, "S3": -0.11, "S8": -0.1, "S4": -0.11}, "list_of_orders": [{"order": "the ground state's order (spins opposed in none of the Cr1–Cr1 pairs at 3.50 Å, none of the Cr2–Cr4 pairs at 3.51 Å, none of the Cr1–Cr3 pairs at 3.53 Å, all of the Cr3–Ni pairs at 4.04 Å, all of the Co3–Cr4 pairs at 4.11 Å and all of the Co1–Cr2 pairs at 4.11 Å)", "energy_meV_per_magnetic_atom": -81}, {"order": "spins opposed in none of the Cr1–Cr1 pairs at 3.50 Å, none of the Cr2–Cr4 pairs at 3.51 Å, none of the Cr1–Cr3 pairs at 3.53 Å, all of the Cr3–Ni pairs at 4.04 Å, all of the Co3–Cr4 pairs at 4.11 Å and none of the Co1–Cr2 pairs at 4.11 Å", "energy_meV_per_magnetic_atom": -70}, {"order": "spins opposed in none of the Cr1–Cr1 pairs at 3.50 Å, all of the Cr2–Cr4 pairs at 3.51 Å, none of the Cr1–Cr3 pairs at 3.53 Å, none of the Cr3–Ni pairs at 4.04 Å, all of the Co3–Cr4 pairs at 4.11 Å and none of the Co1–Cr2 pairs at 4.11 Å", "energy_meV_per_magnetic_atom": -69}, {"order": "Co opposed to Ni and Cr (spins opposed in none of the Cr1–Cr1 pairs at 3.50 Å, none of the Cr2–Cr4 pairs at 3.51 Å, none of the Cr1–Cr3 pairs at 3.53 Å, none of the Cr3–Ni pairs at 4.04 Å, all of the Co3–Cr4 pairs at 4.11 Å and all of the Co1–Cr2 pairs at 4.11 Å)", "energy_meV_per_magnetic_atom": -66}, {"order": "spins opposed in all of the Cr1–Cr1 pairs at 3.50 Å, none of the Cr2–Cr4 pairs at 3.51 Å, half of the Cr1–Cr3 pairs at 3.53 Å, none of the Cr3–Ni pairs at 4.04 Å, none of the Co3–Cr4 pairs at 4.11 Å and none of the Co1–Cr2 pairs at 4.11 Å", "energy_meV_per_magnetic_atom": -52}, {"order": "Co and Cr opposed to Ni (spins opposed in none of the Cr1–Cr1 pairs at 3.50 Å, none of the Cr2–Cr4 pairs at 3.51 Å, none of the Cr1–Cr3 pairs at 3.53 Å, all of the Cr3–Ni pairs at 4.04 Å, none of the Co3–Cr4 pairs at 4.11 Å and none of the Co1–Cr2 pairs at 4.11 Å)", "energy_meV_per_magnetic_atom": -31}, {"order": "parallel spins", "energy_meV_per_magnetic_atom": 0}]}, "ground_state": {"method": "r²SCAN", "program": "dft", "energy_above_hull_meV_per_atom": null}, "notes_on_the_results": {"notes": ["By their coarse meshes of k-points, the list's energies can be several meV off.", "The crystal's relaxation began in space group P-4m2 with 28 atoms in the primitive cell, and didn't keep that symmetry.", "Spins are parallel out to 3.54 Å, and opposed in all of the Cr3–Ni pairs at 4.02 Å and in all of the Co2–Cr4 pairs at 4.07 Å.", "This is the lowest state found from 58 collinear starts. The list's distances and energies, per Ni or Co or Cr atom, are from rougher runs with fewer k-points, on the structure relaxed from parallel spins. With the two compared states relaxed and with the full k-points, this state lies 86 meV per Ni or Co or Cr atom below parallel spins. The list leaves out further states, from −66 up.", "The d electrons can settle in several states here, and a plain start needn't reach the lowest. So after a first relaxation and search of the magnetic orders, the DFT code searched for it, on coarse settings and with no symmetry imposed. The r²SCAN structure and order were then found again, starting from that search's orbitals. A lower state may still exist, as in a larger cell. The starts and orders that this record tells of are the second search's. Each search of the orbitals was also tried with a negligible U, of 10⁻⁶ eV, which can change where it ends. The crystal isn't compared with competing phases, since their orbitals weren't searched in that way."]}}